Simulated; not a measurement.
{"formula": "BeAlSiO4(OH)", "space_group": "P2_1/c", "property": "the electronic and static permittivities, Born charges and optical vibrations at Γ", "method": {"name": "the dielectric response, starting from the crystal as relaxed in HSE06+D3", "program": "our DFT code", "run_in": "HSE06+D3", "as_run": ["Our DFT code calculated the response to a field and the vibrations at Γ by perturbation theory in HSE06+D3, for the relaxed crystal. The force constants come from a coarser k-mesh than usual, and are corrected by the change that r²SCAN shows between the two."], "by_quantity": ["birefringence: HSE06+D3, of the electrons alone, at long wavelengths; in size", "refractive index: HSE06+D3, of the electrons alone, at long wavelengths"], "in_general": "Perturbation theory gives the electronic permittivity and, except in most magnets, the Born charges. Where it can't take the ground state's functional, another stands in. Harmonic vibrations give the ions' part. Against measurements, r²SCAN's electronic permittivity was typically 5% off (HSE06's 2%), at worst 31% high or 66% low, and the top frequency 3%. Across 120 crystals, r²SCAN's static permittivity was typically 4% off below 20, and 21% above. Our DFT code gives the electrons' response and force constants. A repeat uses VASP. Our own scripts take slopes where runs give only forces or Berry phases, impose symmetry and sum rules, find the modes, and apply Gonze and Lee's formulas."}, "notes": ["Our DFT code calculated the response to a field and the vibrations at Γ by perturbation theory in HSE06+D3, for the relaxed crystal. The force constants come from a coarser k-mesh than usual, and are corrected by the change that r²SCAN shows between the two."], "values": {"electronic_permittivity": 2.7, "static_permittivity": 6.4, "refractive_index": 1.644, "birefringence": 0.02, "lowest_optical_vibration_at_Γ_in_cm⁻¹": 91, "highest_vibration_at_Γ_without_the_longitudinal_shift_in_cm⁻¹": 3801, "highest_vibration_at_Γ_with_the_longitudinal_shift_in_cm⁻¹": 3801}, "structure": {"cell": {"a": 4.601, "b": 14.216, "c": 4.749, "beta": 100.18}, "sites": [["Be", "4e", 0.0431, 0.1991, 0.3266], ["Al", "4e", 0.4581, 0.5552, 0.2483], ["H", "4e", 0.513, 0.2054, 0.4792], ["Si", "4e", 0.0364, 0.6003, 0.6771], ["O", "4e", 0.028, 0.7004, 0.8445], ["O", "4e", 0.1517, 0.6229, 0.378], ["O", "4e", 0.2626, 0.5317, 0.8817], ["O", "4e", 0.2904, 0.0536, 0.8986], ["O", "4e", 0.3799, 0.1689, 0.3426]], "relaxed_in": "HSE06+D3", "starting_structure": "a measured one from the Crystallography Open Database"}, "notes_on_the_results": {"notes": ["Electronic permittivity ε∞, with the ions held: 2.69 along b, and from 2.68 to 2.74 in the plane of a and c, with a mean of 2.70. Well below the gap and above the vibrations, the mean gives a refractive index of 1.644, and the birefringence is 0.020.", "Born charges in e, as means over directions, with their range over an element's sites: Be +1.88, Al +3.04, H +0.50, Si +3.23, O −1.84 to −1.42.", "Static permittivity, with the ions free and the cell held: 6.36 along b, and from 5.83 to 7.02 in the plane of a and c, with a mean of 6.40. Of the 3.70 that the ions add to the mean, 0.53 comes from the vibration at 402 cm⁻¹ (kinetic energy 59% O and 31% Al) and 0.30 from that at 448 cm⁻¹ (77% O and 14% Al). The polar vibrations' mean frequency, weighted by what each adds and taken over inverse squares, is 516 cm⁻¹. That leaves out those under 311 cm⁻¹, which together add only 0.06.", "Optical vibrations at Γ, without the longitudinal shift, run from 91 to 3801 cm⁻¹, and number 105. The lowest one's kinetic energy is 55% O, 21% Al and 20% Si, and the highest one's 94% H. With the field that a long polar wave brings, the highest frequency in any direction is 3801 cm⁻¹."]}, "run_times": {"this_calculation": ["Our DFT code, HSE06+D3 DFPT Γ-point phonons with their ground state (36 atoms, 16 k-points): 8.5 min on 16 vCPUs (AMD EPYC).", "Our DFT code, r²SCAN DFPT Γ-point phonons with their ground state, 2 runs (36 atoms): 33 s (30 k-points) and 67 s (16 k-points) on 16 vCPUs.", "Our DFT code, HSE06 single point (36 atoms, 10 k-points): 8 s on 16 vCPUs (AMD EPYC).", "Our DFT code, HSE06 DFPT permittivity and Born charges with their ground state (36 atoms, 10 k-points): 4.1 min on 16 vCPUs (AMD EPYC).", "Together these used 3.8 vCPU-hours."]}}